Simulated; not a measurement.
{"formula": "RhCuZnGa", "space_group": "F-43m", "property": "optical response and colour of a metal", "method": {"name": "r²SCAN", "program": "dft", "known_error": "In our tests on 21 metals, its reflectance near 633 nm missed the measured one by 4 percentage points in the median, but by 19 to 28 in copper, TiN and AuAl₂, and in an earlier test by 38 in VN."}, "notes": ["The spectrum is that of independent particles, without local fields or spin–orbit coupling. The free electrons' damping isn't calculated, but taken as 0.1 eV. The transitions between bands are smeared by 0.1 eV, and their lifetimes, which would smooth peaks and dips, are left out.", "A reflectance is a flat surface's at normal incidence, and the colour is that of its mirror reflection in daylight. They and ε are means over polarisations. The film is free-standing and has that mean ε, and the sunlight is AM1.5G. The sphere is far smaller than the wavelength, and a value for a range is a mean over photon energy. The dip is the lowest clear local minimum from 390 to 750 nm, and its place is only rough.", "r²SCAN puts the filled d bands of Cu too high, so any transitions from them begin too low, in a true metal by some tenths of an eV.", "The lowest plasmon is taken as the first energy at which ε₁ rises through zero with an ε₂ under 2, or under 5 if that zero is sharp. The strongest peak of energy loss can lie far higher. Over 8 eV ε₁ often grazes zero, so the plasmon can be many eV wide, and another zero could have counted. Its energy hasn't been tested against measurement."], "values": {"unscreened_plasma_energy_of_free_electrons_eV": 7.72, "lowest_plasmon_eV": 14.43, "interband_onset_eV": null, "reflectance_percent": {"450 nm": 37, "550 nm": 45, "633 nm": 56, "650 nm": 60}, "permittivity_at_633_nm": {"ε1": -4.9, "ε2": 6.7}, "dip_in_reflectance": {"wavelength_nm": 410, "reflectance_percent": 29}, "interband_ε2": {"0.5 eV": 33, "0.75 eV": 17, "1 eV": 6.2, "1.25 eV": 2.9, "1.5 eV": 2.6, "2 eV": 6.1, "3 eV": 5.9, "5 eV": 10}, "plasmonic_quality_−ε1/ε2_at_633_nm": 0.74, "colour_CIELAB": {"L*": 74, "a*": 2, "b*": 11, "C*": 11}, "sunlight_absorbed_by_an_opaque_piece_percent": 30, "daylight_through_a_10_nm_film_percent": 47, "absorption_of_a_small_sphere_in_water_um2_per_um3": {"400 to 700 nm": 31, "700 to 1350 nm": 3.9}, "mean_interband_ε2_from_800_to_2500_nm": 11}, "structure": {"cell": {"a": 5.947}, "sites": [["Rh", "4a", 0, 0, 0], ["Cu", "4b", 0.5, 0.5, 0.5], ["Zn", "4c", 0.25, 0.25, 0.25], ["Ga", "4d", 0.75, 0.75, 0.75]], "relaxed_in": "r²SCAN", "starting_structure": "a calculated one from the Alexandria database"}, "ground_state": {"method": "r²SCAN", "program": "dft", "energy_above_hull_meV_per_atom": 75, "magnetic_order": "none"}, "notes_on_the_results": {"notes": ["The mean ε₁ first rises through zero at 2.81 eV, but with an ε₂ of 6.3 that is too damped to count as a plasmon. The lowest zero that is sharp, or has little loss, is the plasmon at 14.43 eV.", "Up to 8 eV, the mean ε₂ of the transitions between bands has local peaks of 7.9 at 2.4 eV, 9.0 at 3.5 eV, 10 at 5.0 eV and 10 at 6.4 eV. It is already over 1 at 0.3 eV, the lowest energy that is looked at, so no onset is given. A clear window, in which it stays under 1 just above the plasmon, is looked for only where the plasmon lies under 5 eV.", "Between 0.5 and 5 eV, a small sphere of it in water absorbs with its most prominent peak at 2.74 eV, where its cross-section for each volume is 37 μm² per μm³ and ε is −0.58 + 6.6i. The sphere's plasmon needs ε₁ near −3.5 and a small ε₂."]}, "run_times": {"this_property": ["r²SCAN single point with independent-particle optics (4 atoms, 10×10×10 k-mesh, 55 bands, k·p interpolation between the k-points): 39 s on 4 vCPUs (Intel Xeon)."]}}